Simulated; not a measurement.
{"formula": "ScMgAl2", "space_group": "Cmcm", "property": "optical response and colour of a metal", "method": {"name": "r²SCAN", "program": "dft", "known_error": "In our tests on 21 metals, its reflectance near 633 nm missed the measured one by 4 percentage points in the median, but by 19 to 28 in copper, TiN and AuAl₂, and in an earlier test by 38 in VN."}, "notes": ["The spectrum is that of independent particles, without local fields or spin–orbit coupling. The free electrons' damping isn't calculated, but taken as 0.1 eV. The transitions between bands are smeared by 0.1 eV, and their lifetimes, which would smooth peaks and dips, are left out.", "A reflectance is a flat surface's at normal incidence, and the colour is that of its mirror reflection in daylight. They and ε are means over polarisations. The film is free-standing and has that mean ε, and the sunlight is AM1.5G. The sphere is far smaller than the wavelength, and a value for a range is a mean over photon energy.", "The lowest plasmon is taken as the first energy at which ε₁ rises through zero with an ε₂ under 2, or under 5 if that zero is sharp. The strongest peak of energy loss can lie far higher. Over 8 eV ε₁ often grazes zero, so the plasmon can be many eV wide, and another zero could have counted. Its energy hasn't been tested against measurement."], "caution": "The crystal's structure or ground state is in some doubt; see the notes after the results.", "values": {"unscreened_plasma_energy_of_free_electrons_eV": 4.35, "least_unscreened_plasma_energy_over_polarisations_eV": 4.16, "polarisation_of_plasmon_and_onset": "none, as they are those of the mean ε", "lowest_plasmon_eV": 14.22, "interband_onset_eV": null, "reflectance_percent": {"450 nm": 56, "550 nm": 57, "633 nm": 58, "650 nm": 57}, "permittivity_at_633_nm": {"ε1": 0.6, "ε2": 26}, "interband_ε2": {"0.5 eV": 46, "0.75 eV": 32, "1 eV": 38, "1.25 eV": 27, "1.5 eV": 25, "2 eV": 26, "3 eV": 18, "5 eV": 8.8}, "colour_CIELAB": {"L*": 81, "a*": 0, "b*": 1, "C*": 1}, "sunlight_absorbed_by_an_opaque_piece_percent": 40, "daylight_through_a_10_nm_film_percent": 18, "width_of_hyperbolic_range_eV": 0.0, "absorption_of_a_small_sphere_in_water_um2_per_um3": {"400 to 700 nm": 13, "700 to 1350 nm": 4.9}, "mean_interband_ε2_from_800_to_2500_nm": 33}, "structure": {"cell": {"a": 6.077, "b": 10.174, "c": 4.821}, "sites": [["Sc", "4c", 0, 0.1599, 0.25], ["Mg", "4c", 0, 0.6637, 0.25], ["Al", "8g", 0.2389, 0.4174, 0.25]], "relaxed_in": "r²SCAN", "starting_structure": "a calculated one from the Open Quantum Materials Database"}, "ground_state": {"method": "r²SCAN", "program": "dft", "energy_above_hull_meV_per_atom": 77, "magnetic_order": "none"}, "notes_on_the_results": {"notes": ["The free electrons' plasma energy is 4.35 eV (4.3 along a, 4.6 along b and 4.2 along c). The mean ε₁ first rises through zero at 0.89 eV, but with an ε₂ of 39 that is too damped to count as a plasmon. The lowest zero that is sharp, or has little loss, is the plasmon at 14.22 eV.", "The mean ε₂ of the transitions between bands is already over 1 at 0.3 eV, the lowest energy that is looked at, so no onset is given. A clear window, in which it stays under 1 just above the plasmon, is looked for only where the plasmon lies under 5 eV.", "At 633 nm, by axis, ε is −2.6 + 26i along a, 1.5 + 25i along b and 2.9 + 27i along c. Depending on the polarisation, it reflects 60% along a, 57% along b and 57% along c, a contrast of 3 points.", "The absorption of a small sphere of it in water has no strong, clear peak between 0.5 and 5 eV, but rises to 52 μm² per μm³ by 5 eV. The sphere's plasmon needs ε₁ near −3.5 and a small ε₂.", "From 0.76 eV to 1.52 eV, ε₁ is negative for one polarisation and positive for another, and that is the widest of several such stretches. But to count as hyperbolic it has to be larger in size than ε₂ in both, and no such range is 0.05 eV wide. Within that stretch it comes nearest at 1.32 eV, where ε is 5.6 + 29i along a, −3.2 + 28i along b and −4.8 + 23i along c.", "The remaining notes are on the crystal's structure and ground state.", "Another structure of this formula, one from Alexandria in space group P4/mmm, lies 40 meV per atom below the crystal."]}, "run_times": {"this_property": ["r²SCAN single point with independent-particle optics (8 atoms, 420 k-points, 210-point k-mesh for the optics, 82 bands, k·p interpolation between the k-points): 41 s on 4 vCPUs (Intel Xeon)."]}}